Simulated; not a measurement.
{"material": "amorphous Si₆₅B₃₅ oxynitride with 38% N", "family": "silicate glasses and oxynitrides", "design": {"base": "Si", "second": "B", "second_percent": 35, "third": null, "third_percent": 0, "fourth": null, "fourth_percent": 0, "nitrogen": 38}, "nominal_atomic_percent": {"B": 13.81, "N": 23.0, "O": 37.53, "Si": 25.66}, "method": "One cell of this glass, which learned potentials quenched from the melt and DFT then relaxed. One cell's values scatter about the glass's. Springs kept the hot anions from pairing. So fast a quench leaves more disorder than a real glass has, and the composition may really crystallise or unmix. VASP then calculated the cells in r²SCAN+rVV10 at one k-point, without spin. A cell counts as relaxed if no force is over 0.15 eV/Å. A learned potential proposes how the ions follow a strain or a field, and directions in which it slides are pinned. That can leave one cell's modulus a fifth too high. The moduli are Voigt's averages, an upper bound. Neighbours are counted within 1.32 times the cation's usual distance to its three nearest anions, and their means are over the cations. The mean bond length averages each kind of bond's median. The formation energy is from the elements' crystals and molecules, whose runs had their own cutoff and k-meshes, with no correction. The electrons' responses are plain r²SCAN's. The spectrum is of independent electrons on a finer mesh, with the empty bands raised by HSE06's shift. Tauc's line is fitted where α is 30,000 to 200,000 per cm, and no gap is given where it ends well below the cells' lowest transitions. The index is at 633 nm, from ε∞ in a finite field, with that spectrum's dispersion.", "check_against_measurements": {"summary": "Against measurements on dense films and bulk glasses of oxides and oxynitrides, this method's mean error, and its root-mean-square error in a change, were: density 1% low and 5% (45 cases); Young's modulus 18% low and 21% (29 cases); index 1% high and 3% (34 cases); dielectric constant κ 3% low and 37% (76 cases); Tauc gap 13% low and 23% (31 cases, and 1 with no value). Over amorphous materials of all sorts, they were 1% high and 2% for 50 bond lengths, and 1% high and 13% for 53 coordination numbers. No formation energy or thermal conductivity was compared.", "properties": {"density": {"bar": "met", "least_change_taken_as_resolved": "12%"}, "Young's modulus": {"bar": "missed, with an error in a change of 21% (23% among films), against a bar of 11% and 64% for predicting no change", "least_change_taken_as_resolved": "26%"}, "refractive index": {"bar": "missed, with an error in a change of 4.1% among films, against a bar of 3.5% and 19% for predicting no change", "least_change_taken_as_resolved": "7%"}, "dielectric constant κ": {"bar": "missed, with an error in a change of 37% (45% among films), against a bar of 15% and 90% for predicting no change", "least_change_taken_as_resolved": "57%"}, "Tauc gap": {"bar": "missed, with an error in a change of 23%, against a bar of 9% and 39% for predicting no change", "least_change_taken_as_resolved": "26%"}, "mean bond length": {"bar": "missed, with an error in a change of 2.7% among films, against a bar of 2% and 22% for predicting no change", "least_change_taken_as_resolved": "4%"}, "mean coordination number": {"bar": "missed, with an error in a change of 13% (15% among films), against a bar of 10% and 69% for predicting no change", "least_change_taken_as_resolved": "17%"}}}, "caution": "Some of these results are doubtful; see the notes after them.", "atoms_in_the_cell": {"B": 14, "N": 22, "O": 38, "Si": 25}, "density_g_per_cm3": 2.533, "youngs_modulus_gpa": 121.032, "mean_coordination": 3.641, "mean_bond_length_angstrom": 1.597, "formation_energy_ev_per_atom": -2.092, "static_dielectric_constant": 5.08, "refractive_index": 1.681, "tauc_gap_ev": 5.707, "bulk_modulus_gpa": 73.87, "shear_modulus_gpa": 49.323, "electronic_dielectric_constant": 2.778, "hse06_gap_between_levels_at_gamma_ev": 5.905, "failures": [], "structure_from_the_learned_potential": {"cubic_cell_side_angstrom": 10.516, "positions_angstrom": {"B": [[3.34, 1.458, 0.168], [6.169, 5.828, 3.152], [5.712, 4.503, 9.825], [8.575, 6.751, 9.014], [7.005, 10.471, 3.373], [4.061, 1.484, 8.49], [9.594, 2.686, 8.021], [7.593, 7.53, 6.978], [8.942, 8.654, 1.328], [6.706, 9.668, 5.835], [9.17, 1.194, 2.946], [9.814, 2.742, 1.264], [7.435, 8.866, 9.893], [5.02, 9.7, 9.4]], "N": [[1.327, 7.188, 3.597], [4.056, 0.754, 5.121], [8.442, 9.542, 0.213], [4.511, 2.262, 7.352], [6.984, 1.418, 10.352], [9.868, 4.129, 8.0], [6.377, 3.09, 1.98], [2.232, 1.777, 3.23], [9.218, 1.412, 1.506], [6.247, 9.753, 4.397], [9.174, 2.015, 9.304], [6.908, 6.436, 4.208], [7.777, 8.865, 6.469], [9.289, 2.174, 6.621], [4.8, 5.175, 3.245], [7.104, 4.167, 10.081], [10.049, 1.988, 3.803], [7.926, 4.544, 5.993], [6.694, 5.573, 1.836], [8.657, 6.634, 7.574], [1.023, 6.305, 8.136], [5.188, 4.696, 5.931]], "O": [[6.566, 2.156, 5.426], [9.286, 8.038, 4.622], [2.21, 7.899, 0.998], [9.442, 5.988, 3.155], [0.634, 2.879, 1.431], [3.033, 4.506, 7.719], [3.798, 8.439, 4.483], [9.096, 3.902, 1.274], [4.453, 0.183, 8.662], [2.353, 0.704, 0.72], [1.379, 4.641, 9.872], [2.037, 8.056, 6.257], [3.33, 6.557, 9.534], [2.989, 5.959, 5.113], [1.017, 4.351, 3.557], [6.382, 0.336, 2.218], [7.052, 2.731, 7.822], [3.243, 2.031, 9.44], [6.36, 9.519, 9.383], [10.243, 8.306, 1.448], [10.426, 5.622, 5.567], [4.714, 4.527, 0.291], [1.918, 8.683, 8.881], [10.309, 8.621, 7.235], [10.064, 10.384, 5.472], [8.313, 0.306, 3.572], [4.241, 8.896, 10.182], [9.419, 6.088, 9.878], [1.39, 9.75, 2.722], [3.917, 10.219, 2.688], [4.485, 1.631, 0.886], [8.053, 8.136, 2.259], [1.404, 1.728, 5.775], [5.386, 4.702, 8.544], [7.601, 7.559, 9.54], [6.077, 10.504, 6.697], [6.405, 6.889, 6.777], [3.273, 3.381, 4.928]], "Si": [[6.597, 5.626, 5.753], [4.011, 4.791, 4.715], [7.53, 4.225, 1.234], [8.385, 7.17, 3.563], [2.758, 1.853, 4.847], [10.325, 1.457, 5.451], [2.376, 5.469, 8.82], [2.879, 8.045, 10.042], [0.88, 2.813, 3.032], [5.316, 1.328, 6.147], [8.566, 0.757, 0.061], [2.54, 7.477, 4.839], [5.309, 4.439, 1.812], [1.159, 8.226, 2.201], [2.481, 0.359, 2.31], [7.722, 2.873, 6.34], [0.322, 5.769, 3.978], [9.328, 5.238, 6.724], [6.055, 1.59, 1.251], [1.183, 7.914, 7.629], [7.54, 2.677, 9.349], [0.062, 5.24, 9.111], [4.499, 9.875, 4.161], [4.534, 4.005, 7.376], [9.412, 9.007, 5.941]]}}, "structure_relaxed_by_dft": {"cubic_cell_side_angstrom": 10.508, "positions_angstrom": {"B": [[3.338, 1.466, 0.168], [6.163, 5.839, 3.143], [5.719, 4.505, 9.812], [8.555, 6.731, 9.018], [7.006, 10.441, 3.359], [4.044, 1.491, 8.473], [9.601, 2.691, 8.015], [7.586, 7.529, 6.994], [8.931, 8.649, 1.32], [6.699, 9.649, 5.828], [9.171, 1.176, 2.937], [9.818, 2.716, 1.242], [7.415, 8.854, 9.881], [5.004, 9.702, 9.388]], "N": [[1.323, 7.182, 3.601], [4.054, 0.752, 5.114], [8.431, 9.523, 0.201], [4.503, 2.264, 7.34], [6.979, 1.417, 10.344], [9.86, 4.132, 8.0], [6.385, 3.092, 1.981], [2.247, 1.785, 3.218], [9.222, 1.394, 1.498], [6.244, 9.737, 4.387], [9.179, 2.014, 9.297], [6.9, 6.437, 4.206], [7.772, 8.857, 6.469], [9.288, 2.181, 6.609], [4.782, 5.181, 3.234], [7.108, 4.163, 10.072], [10.05, 1.978, 3.792], [7.919, 4.545, 5.985], [6.692, 5.568, 1.836], [8.646, 6.621, 7.583], [1.023, 6.302, 8.139], [5.179, 4.697, 5.918]], "O": [[6.562, 2.154, 5.415], [9.275, 8.035, 4.615], [2.21, 7.888, 1.011], [9.431, 5.981, 3.15], [0.651, 2.856, 1.418], [3.027, 4.5, 7.717], [3.79, 8.434, 4.48], [9.099, 3.879, 1.278], [4.428, 0.187, 8.646], [2.36, 0.688, 0.714], [1.386, 4.641, 9.878], [2.04, 8.054, 6.266], [3.337, 6.56, 9.522], [2.978, 5.954, 5.122], [1.017, 4.348, 3.551], [6.386, 0.335, 2.208], [7.047, 2.724, 7.812], [3.239, 2.045, 9.434], [6.341, 9.51, 9.373], [10.236, 8.311, 1.452], [10.423, 5.62, 5.564], [4.713, 4.521, 0.289], [1.905, 8.681, 8.891], [10.291, 8.612, 7.236], [10.068, 10.375, 5.471], [8.316, 0.286, 3.568], [4.228, 8.906, 10.186], [9.41, 6.078, 9.89], [1.394, 9.746, 2.738], [3.923, 10.211, 2.679], [4.476, 1.659, 0.896], [8.04, 8.128, 2.251], [1.408, 1.726, 5.767], [5.389, 4.698, 8.53], [7.574, 7.542, 9.534], [6.068, 10.487, 6.689], [6.397, 6.887, 6.777], [3.269, 3.381, 4.931]], "Si": [[6.587, 5.628, 5.748], [4.001, 4.792, 4.706], [7.538, 4.226, 1.236], [8.371, 7.166, 3.558], [2.762, 1.852, 4.841], [10.318, 1.459, 5.443], [2.379, 5.469, 8.819], [2.877, 8.043, 10.048], [0.886, 2.812, 3.02], [5.313, 1.326, 6.14], [8.566, 0.749, 0.047], [2.533, 7.474, 4.843], [5.305, 4.435, 1.811], [1.153, 8.224, 2.21], [2.484, 0.36, 2.31], [7.718, 2.874, 6.328], [0.319, 5.767, 3.973], [9.321, 5.237, 6.721], [6.052, 1.594, 1.255], [1.176, 7.912, 7.634], [7.539, 2.672, 9.339], [0.064, 5.238, 9.117], [4.499, 9.865, 4.155], [4.53, 4.007, 7.362], [9.402, 9.002, 5.937]]}}, "notes_on_the_results": {"known_limit": "Over the 6 cells of amorphous Si₆₅B₃₅ oxynitride with 38% N, 6 of the 83 B atoms have only two neighbours. The learned potential's fast quench often leaves such atoms, so boron's coordination here, and the properties that depend on it, needn't be a real glass's."}, "run_times": ["melt and quench on the learned potential PET-MAD-S 1.6 (with VASP's single points, to correct its pressure), 6 runs (96 to 104 atoms): 5,466 to 6,315 s each on 4 vCPUs (AMD EPYC).", "r²SCAN+rVV10 relaxation in VASP, 6 runs (96 to 104 atoms): 154 to 543 s each on 16 vCPUs (AMD EPYC, Intel Xeon).", "r²SCAN response to a field in VASP, 4 runs (96 to 104 atoms): 550 to 1,084 s each on 16 vCPUs (AMD EPYC, Intel Xeon).", "r²SCAN+rVV10 force constants in VASP, 4 runs (96 to 104 atoms): 330 to 484 s each on 16 vCPUs (AMD EPYC).", "r²SCAN+rVV10 elastic constants in VASP, 6 runs (96 to 104 atoms): 383 to 1,406 s each on 16 vCPUs (AMD EPYC, Intel Xeon).", "HSE06 levels in VASP, 4 runs (96 to 104 atoms): 71 to 115 s each on 16 vCPUs (AMD EPYC).", "r²SCAN optical spectrum in VASP, 4 runs (96 to 104 atoms): 497 to 947 s each on 16 vCPUs (AMD EPYC).", "r²SCAN response to a field in VASP (again, by damped steps, as the Born charges had missed their sum rule) (96 atoms): 726 s on 16 vCPUs (AMD EPYC)."]}